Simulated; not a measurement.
{"formula": "ZnS", "space_group": "P6_3mc", "property": "refractive index and optical absorption", "method": {"name": "r²SCAN by independent particles, moved to HSE06's gap, without excitons, local fields, phonons or spin–orbit coupling", "program": "dft", "known_error": "In our tests on 54 crystals with direct gaps over 1.2 eV, it missed the refractive index measured below the gap by 3% on average, while Abbe numbers were about a quarter too high, and absorption near the edge was often only half the measured."}, "notes": ["The onsets share the error of HSE06's gap. In our tests on 150 semiconductors to which it gave 1 to 4 eV, HSE06 missed the measured gap by 0.3 eV on average, and was up to about 1 eV too narrow in ionic ones.", "The remaining notes are on the crystal's structure and ground state.", "The gap in r²SCAN is typically 20 to 30% too narrow, by our tests."], "structure": {"cell": {"a": 3.81, "c": 24.912}, "sites": [["Zn", "2a", 0, 0, 0], ["Zn", "2b", "1/3", "2/3", 0.1249], ["Zn", "2b", "1/3", "2/3", 0.3751], ["Zn", "2b", "1/3", "2/3", 0.75], ["S", "2a", 0, 0, 0.0937], ["S", "2b", "1/3", "2/3", 0.2186], ["S", "2b", "1/3", "2/3", 0.4688], ["S", "2b", "1/3", "2/3", 0.8438]], "relaxed_in": "r²SCAN", "starting_structure": "a measured one from the Crystallography Open Database"}, "values": {"refractive_index_at_long_wavelengths": 2.28, "electronic_permittivity": 5.21, "refractive_index_at_589_nm": 2.37, "birefringence_at_long_wavelengths": 0.004, "birefringence_at_589_nm": 0.005, "abbe_number": 20, "onset_of_direct_absorption_at_1_per_μm_eV": 3.42, "onset_above_band_gap_eV": 0.03, "onset_of_direct_absorption_at_10_per_μm_eV": 4.61, "direct_absorption_at_589_nm_per_μm": 0, "efficiency_of_an_ideal_solar_cell_0.5_μm_thick_by_direct_absorption_percent": 1.6}, "measured": ["Measured on ZnS (zincblende, F-43m): electronic permittivity 5.14.", "Measured on ZnS (phase not stated): electronic permittivity 5.07 (square of refractive index, labelled sodium D line).", "Measured on ZnS (F-43m): electronic permittivity 5.13.", "Measured on ZnS (phase not stated): refractive index 2.3 (at 1000 nm).", "Measured on ZnS (sphalerite, F-43m): refractive index 2.37 (at 589 nm, mineral).", "Measured on ZnS (sphalerite, F-43m): refractive index 2.368 (visible).", "Measured on ZnS (wurtzite, P63mc): size of the birefringence 0.004 (single crystal, at 1400 nm).", "Measured on ZnS (wurtzite, P63mc): size of the birefringence 0.02."], "ground_state": {"method": "r²SCAN", "program": "dft", "energy_above_hull_meV_per_atom": 0, "magnetic_order": "none"}, "notes_on_the_results": {"notes": ["Every transition is moved up by 0.67 eV, which makes the least direct gap 3.39 eV, as in HSE06. That is also its band gap.", "The transition across r²SCAN's least direct gap, at Γ, is allowed: its Kane energy 2|p|²/m is 11.13 eV, as a mean over polarisations (11 across c and 12 along c). That is summed over the 3 transitions within about 0.03 eV of the lowest.", "The polarisations' onsets lie close together: their spread, from where one reaches 1 per μm to where all do, is 0.02 eV.", "Up to 10 eV, the mean ε₂, smoothed, has peaks of 14 at 7.1 eV and 8.8 at 8.7 eV."]}, "run_times": {"this_property": ["HSE06 single point (16 atoms, 36 k-points): 23 s on 16 vCPUs (AMD EPYC).", "r²SCAN single point with independent-particle optics, 2 runs (16 atoms, 128 k-points): 21 s (1 k-point for the optics, 29 empty bands) and 10 min (61 empty bands) on 4 vCPUs (AMD EPYC).", "Together these used 49 vCPU-minutes."]}}